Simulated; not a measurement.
{"property": "hyperfine couplings of a paramagnetic defect, as ESR and ENDOR would see them", "host": "α-quartz SiO₂", "formula": "SiO2", "defect": "Ge on a site of Si next to an interstitial Na", "symbol": "Ge_Si–Na_i", "charge": 0, "spin_S": "1/2", "method": "Every coupling is calculated by DFT, and not measured, in the plane-wave PAW program VASP 6.6.1 (a patched build), with the tensors as in Szász, Hornos, Marsman and Gali (Phys. Rev. B 88, 075202). Each is under its method's name: the screened hybrid HSE06; DD-PBE0, an unscreened hybrid with a share of 1/ε∞ = 0.417 of exact exchange (with ε∞ from r²SCAN in our DFT code); the meta-GGA r²SCAN; or the GGA PBEsol. With less exact exchange a trapped carrier tends to spread further. The cell has 144 sites, on r²SCAN's lattice from our DFT code, with the Γ point alone, a cutoff of 400 eV and the PAW files Ge_d_GW, Na_pv, O and Si_GW. The starting structure and the spin came from an earlier search over sites, shapes and spins, in r²SCAN and HSE06 in our DFT code. HSE06 relaxed it at that spin, aiming at forces under 0.05 eV/Å. Each method was then made self-consistent at that one structure and spin, from HSE06's orbitals. The contact term includes VASP's perturbative term for the core's polarisation at O, which VASP finds with a GGA's potential in every method. It leaves out the frozen core's polarisation at Ge, Na and Si. The calculation is scalar-relativistic, with no spin–orbit coupling, and so has no g shift and no orbital term. It has no vibrations either. Nuclear spins, moments and abundances are from EasySpin's table, after Stone (IAEA INDC(NDS)-0658 and 0650).", "lab_check": "For nuclei other than transition-metal guests' own, the method passed its check against 73 measured couplings of 45 centres: HSE06's median error in a coupling's size was 7%, with 65 within 30%. DD-PBE0's was 7%, r²SCAN's 10% and PBEsol's 19%. HSE06's median error in 16 measured quadrupole couplings' sizes was 8%, and 58 of 71 centres had the point group of their source's model. Signs weren't checked, and many of the measured values were read from abstracts or from others' tables. Another 8 measured centres have no finished calculation.", "known_error": "In tests in HSE06 on a few centres, the largest coupling of the atom with the most spin changed by up to 7% in a cell twice as large (5 centres, in SiC, AlN, Si₃N₄ and HfO₂), by up to 3% with a higher cutoff and finer grids (9 centres), and by under 1% when relaxed further (10). In the first two of those tests, weaker couplings changed by up to 11% and 6%. All of those were at the Γ point. For five more centres in smaller cells of InGaZnO₄, In₂O₃ and ZnO, three of them at a mean-value point, the higher cutoff and finer grids changed none by over 4%. In narrower gaps the spin reaches further, and the errors are larger: for Se⁺ in Si, in PBEsol, 512 sites on a mesh changed the nearest Si's coupling by about 20%, and a weaker one by over a factor of two. Each PAW file was tested on a few small radicals or free ions, against all-electron X2C in PySCF in the same functional, with the coupling's operator by our own code. Each isotope below has VASP's error in a for the worst test with s-like spin, and for the worst with pure p or d spin, whose a comes from polarisation alone, where there was such a test. Those errors are percentages of the all-electron HSE06 value, and a positive one lies on the side away from zero. With p or d spin, much of r²SCAN's and PBEsol's difference from HSE06 in a is this error in the core's treatment, so b and the atoms' spins compare the functionals more fairly. The field gradients weren't tested in that way. Quadrupole couplings of B, Zn, Ga, Ge and In may be somewhat off. Searching 61 defects again, with three times the random moves, found a lower state at 7 of their 183 stable charges (4%).", "definitions": "Couplings are for H = S·A·I, with the state's whole spin S, and include the sign of the isotope's magnetic moment. The isotropic part a is the contact term. The axial part b is half of the dipolar principal value of largest size, so an axial tensor has a + 2b along its axis and a − b across it. At g = 2, 28.0 MHz splits a line by 1 mT. Vzz is the electric field gradient's principal value of largest size, and η is |Vxx − Vyy|/|Vzz|. In the methods other than HSE06, b and Vzz are from the principal values whose axes lie nearest to HSE06's. An atom's spin is the net spin, in electrons, of all the space that is nearer to it than to any other atom, so a vacancy's is shared among its neighbours. The parts by angular momentum are those within its PAW sphere, which misses much of a diffuse orbital and can take in some of a neighbour's. Places are in Å from the defect's middle. They and the axes are in the Cartesian frame of the primitive cell below. A small v is a vacancy.", "notes": ["In the search this charge was never the lowest, at any Fermi level in the gap, so it would be seen only out of equilibrium, as after light or irradiation."], "structure_in_HSE06": {"in_words": "One Ge lies 0.57 Å from a 4-fold site of Si, with 4 O at 1.82 to 1.91 Å. One Na lies between the sites, with 6 O at 2.19 to 2.41 Å, 1 Ge at 2.76 Å and 2 Si at 2.76 to 2.84 Å. Those two atoms are 2.76 Å apart.", "atoms_as_element_x_y_z_spin": ["Ge -0.72 -0.95 0.70 0.51", "Na 0.72 0.95 -0.70 0.00", "O -1.42 -0.91 2.38 0.17", "O 0.93 -0.34 1.24 0.03", "O -1.30 0.71 0.12 0.03", "O 0.00 -1.32 -1.02 0.17", "O 2.47 0.29 -1.90 0.00", "O 2.34 2.51 -0.57 0.00"]}, "spin_on_all_atoms_by_element": {"HSE06": {"Ge": 0.51, "Na": 0.0, "O": 0.48, "Si": 0.01}, "DD-PBE0": {"Ge": 0.53, "Na": 0.0, "O": 0.46, "Si": 0.01}, "r²SCAN": {"Ge": 0.5, "Na": 0.0, "O": 0.49, "Si": 0.01}, "PBEsol": {"Ge": 0.47, "Na": 0.0, "O": 0.51, "Si": 0.02}}, "isotopes": {"⁷³Ge": {"I": "9/2", "γ/2π_MHz/T": -1.49, "Q_barn": -0.19, "natural_abundance_percent": 7.73, "tests_on_radicals": {"with s-like spin": {"all_electron_a_in_HSE06_MHz": -209, "VASP's_error_percent": {"HSE06": -3, "r²SCAN": -4, "PBEsol": 0}}, "with pure p spin": {"all_electron_a_in_HSE06_MHz": -60.2, "VASP's_error_percent": {"HSE06": -12, "r²SCAN": -18, "PBEsol": 1}}, "VASP's_error_in_b_in_HSE06_percent": -1}}, "²³Na": {"I": "3/2", "γ/2π_MHz/T": 11.269, "Q_barn": 0.104, "natural_abundance_percent": 100.0, "tests_on_radicals": {"with s-like spin": {"all_electron_a_in_HSE06_MHz": 877, "VASP's_error_percent": {"HSE06": -3, "r²SCAN": -13, "PBEsol": -3}}}}, "¹⁷O": {"I": "5/2", "γ/2π_MHz/T": -5.774, "Q_barn": -0.0256, "natural_abundance_percent": 0.038, "tests_on_radicals": {"with s-like spin": {"all_electron_a_in_HSE06_MHz": -275, "VASP's_error_percent": {"HSE06": 3, "r²SCAN": 15, "PBEsol": 6}}, "with pure p spin": {"all_electron_a_in_HSE06_MHz": -58.8, "VASP's_error_percent": {"HSE06": 5, "r²SCAN": 69, "PBEsol": 19}}, "VASP's_error_in_b_in_HSE06_percent": 2}}, "²⁹Si": {"I": "1/2", "γ/2π_MHz/T": -8.465, "natural_abundance_percent": 4.6832, "tests_on_radicals": {"with s-like spin": {"all_electron_a_in_HSE06_MHz": -416, "VASP's_error_percent": {"HSE06": 1, "r²SCAN": -5, "PBEsol": 2}}, "with pure p spin": {"all_electron_a_in_HSE06_MHz": -145, "VASP's_error_percent": {"HSE06": 3, "r²SCAN": -15, "PBEsol": 8}}, "VASP's_error_in_b_in_HSE06_percent": -1}}}, "about_the_shells": "No symmetry was imposed on the runs. The approximate point group has those of the crystal's operations that keep the nearby atoms within 0.07 Å (0.2 Å in a flexible network, if its bonds match), and the main spins and their couplings within 15%, in HSE06 or on a mesh if one was run. Spins and tensors are averaged over it, since the supercell and its k-point often have less symmetry than the defect. Where they split like nuclei by more than that, the group found is too low. A shell is the nuclei of one element that lie about as far from the defect's middle and whose principal values match within about 5% of the largest, by symmetry or by chance. Its values are their mean, and its place, neighbours and axis are those of one of them. Only the defect's own atoms, those with the most spin and the most strongly coupled are given, and none that lies nearly as close to the defect's image in the next cell. The values are for one frozen structure, whose spin can be gathered on fewer atoms than ESR finds. A real centre that hops or tunnels between like distortions shows their average, and one on another of the host's sites may differ.", "approximate_point_group": "C1", "shells": [{"nucleus": "⁷³Ge", "count": 1, "role": "the defect's own and the one with the most spin in HSE06", "place_Å": "-0.72 -0.95 0.70", "neighbours": "4 O at 1.82 to 1.91 Å", "spin_on_each_atom": {"HSE06": 0.511, "DD-PBE0": 0.528, "r²SCAN": 0.5, "PBEsol": 0.471}, "spin_in_its_sphere_in_HSE06": {"s": 0.212, "p": 0.115, "d": 0.018}, "isotropic_a_MHz": {"HSE06": -771, "DD-PBE0": -791, "r²SCAN": -751, "PBEsol": -730}, "axial_b_MHz": {"HSE06": -14.2, "DD-PBE0": -15.5, "r²SCAN": -13.7, "PBEsol": -11.7}, "principal_values_in_HSE06_MHz": [-799, -759, -755], "axis_of_b_in_HSE06": "0.42 0.89 0.16", "quadrupole_coupling_eQVzz/h_MHz": {"HSE06": -45.4, "DD-PBE0": -48.1, "r²SCAN": -43.9, "PBEsol": -40.4}, "η_in_HSE06": 0.05}, {"nucleus": "²³Na", "count": 1, "role": "the defect's own", "place_Å": "0.72 0.95 -0.70", "from_the_nearest_atom_with_the_most_spin_Å": 2.76, "neighbours": "6 O at 2.19 to 2.41 Å", "spin_on_each_atom": {"HSE06": 0.001, "DD-PBE0": 0.001, "r²SCAN": 0.001, "PBEsol": 0.002}, "isotropic_a_MHz": {"HSE06": 1.91, "DD-PBE0": 1.29, "r²SCAN": 2.38, "PBEsol": 3.43}, "axial_b_MHz": {"HSE06": 0.43, "DD-PBE0": 0.43, "r²SCAN": 0.41, "PBEsol": 0.42}, "principal_values_in_HSE06_MHz": [2.76, 1.56, 1.41], "axis_of_b_in_HSE06": "0.49 0.82 -0.29", "quadrupole_coupling_eQVzz/h_MHz": {"HSE06": -3.86, "DD-PBE0": -3.78, "r²SCAN": -3.72, "PBEsol": -3.58}, "η_in_HSE06": 0.43}, {"nucleus": "¹⁷O", "count": 1, "place_Å": "-1.42 -0.91 2.38", "from_the_nearest_atom_with_the_most_spin_Å": 1.82, "neighbours": "1 Si at 1.59 Å and 1 Ge at 1.82 Å", "spin_on_each_atom": {"HSE06": 0.167, "DD-PBE0": 0.164, "r²SCAN": 0.17, "PBEsol": 0.17}, "spin_in_its_sphere_in_HSE06": {"s": 0.015, "p": 0.132}, "isotropic_a_MHz": {"HSE06": -127, "DD-PBE0": -134, "r²SCAN": -133, "PBEsol": -119}, "core's_part_of_a_in_HSE06_MHz": 21.2, "axial_b_MHz": {"HSE06": -27.5, "DD-PBE0": -27.4, "r²SCAN": -28.3, "PBEsol": -27.0}, "principal_values_in_HSE06_MHz": [-182, -99.7, -99.1], "axis_of_b_in_HSE06": "-0.12 0.39 0.91", "quadrupole_coupling_eQVzz/h_MHz": {"HSE06": -4.43, "DD-PBE0": -4.48, "r²SCAN": -4.26, "PBEsol": -4.27}, "η_in_HSE06": 0.9}, {"nucleus": "¹⁷O", "count": 1, "place_Å": "0.00 -1.32 -1.02", "from_the_nearest_atom_with_the_most_spin_Å": 1.91, "neighbours": "1 Si at 1.60 Å, 1 Ge at 1.91 Å and 1 Na at 2.41 Å", "spin_on_each_atom": {"HSE06": 0.175, "DD-PBE0": 0.173, "r²SCAN": 0.177, "PBEsol": 0.177}, "spin_in_its_sphere_in_HSE06": {"s": 0.015, "p": 0.137}, "isotropic_a_MHz": {"HSE06": -125, "DD-PBE0": -133, "r²SCAN": -131, "PBEsol": -116}, "core's_part_of_a_in_HSE06_MHz": 22.1, "axial_b_MHz": {"HSE06": -28.4, "DD-PBE0": -28.5, "r²SCAN": -29.1, "PBEsol": -27.6}, "principal_values_in_HSE06_MHz": [-182, -97.0, -96.5], "axis_of_b_in_HSE06": "-0.52 -0.20 0.83", "quadrupole_coupling_eQVzz/h_MHz": {"HSE06": 4.16, "DD-PBE0": 4.19, "r²SCAN": 4.05, "PBEsol": 4.02}, "η_in_HSE06": 0.89}, {"nucleus": "¹⁷O", "count": 1, "place_Å": "-1.30 0.71 0.12", "from_the_nearest_atom_with_the_most_spin_Å": 1.85, "neighbours": "1 Si at 1.60 Å, 1 Ge at 1.85 Å and 1 Na at 2.19 Å", "spin_on_each_atom": {"HSE06": 0.03, "DD-PBE0": 0.028, "r²SCAN": 0.03, "PBEsol": 0.034}, "spin_in_its_sphere_in_HSE06": {"s": 0.004, "p": 0.021}, "isotropic_a_MHz": {"HSE06": -32.0, "DD-PBE0": -30.4, "r²SCAN": -32.3, "PBEsol": -35.8}, "core's_part_of_a_in_HSE06_MHz": 3.06, "axial_b_MHz": {"HSE06": -4.84, "DD-PBE0": -4.69, "r²SCAN": -4.87, "PBEsol": -5.06}, "principal_values_in_HSE06_MHz": [-41.7, -27.2, -27.1], "axis_of_b_in_HSE06": "0.12 0.99 -0.06", "quadrupole_coupling_eQVzz/h_MHz": {"HSE06": -6.04, "DD-PBE0": -6.12, "r²SCAN": -5.85, "PBEsol": -5.78}, "η_in_HSE06": 0.29}, {"nucleus": "¹⁷O", "count": 1, "place_Å": "0.93 -0.34 1.24", "from_the_nearest_atom_with_the_most_spin_Å": 1.84, "neighbours": "1 Si at 1.60 Å, 1 Ge at 1.84 Å and 1 Na at 2.34 Å", "spin_on_each_atom": {"HSE06": 0.025, "DD-PBE0": 0.023, "r²SCAN": 0.025, "PBEsol": 0.03}, "spin_in_its_sphere_in_HSE06": {"s": 0.002, "p": 0.018}, "isotropic_a_MHz": {"HSE06": -21.2, "DD-PBE0": -19.5, "r²SCAN": -21.5, "PBEsol": -24.9}, "core's_part_of_a_in_HSE06_MHz": 2.82, "axial_b_MHz": {"HSE06": -4.33, "DD-PBE0": -4.13, "r²SCAN": -4.37, "PBEsol": -4.65}, "principal_values_in_HSE06_MHz": [-29.8, -16.9, -16.8], "axis_of_b_in_HSE06": "0.66 0.74 0.14", "quadrupole_coupling_eQVzz/h_MHz": {"HSE06": -5.6, "DD-PBE0": -5.68, "r²SCAN": -5.39, "PBEsol": -5.37}, "η_in_HSE06": 0.65}, {"nucleus": "¹⁷O", "count": 1, "place_Å": "-3.31 -3.39 -0.04", "from_the_nearest_atom_with_the_most_spin_Å": 3.63, "neighbours": "2 Si at 1.61 Å", "spin_on_each_atom": {"HSE06": 0.019, "DD-PBE0": 0.019, "r²SCAN": 0.019, "PBEsol": 0.019}, "spin_in_its_sphere_in_HSE06": {"s": 0.001, "p": 0.003}, "isotropic_a_MHz": {"HSE06": -7.13, "DD-PBE0": -7.06, "r²SCAN": -8.65, "PBEsol": -7.63}, "core's_part_of_a_in_HSE06_MHz": 0.46, "axial_b_MHz": {"HSE06": -0.93, "DD-PBE0": -0.95, "r²SCAN": -1.07, "PBEsol": -0.82}, "principal_values_in_HSE06_MHz": [-8.99, -6.23, -6.18], "axis_of_b_in_HSE06": "0.71 0.67 0.19", "quadrupole_coupling_eQVzz/h_MHz": {"HSE06": -5.47, "DD-PBE0": -5.56, "r²SCAN": -5.21, "PBEsol": -5.19}, "η_in_HSE06": 0.19}, {"nucleus": "²⁹Si", "count": 1, "place_Å": "0.77 -2.70 -1.33", "from_the_nearest_atom_with_the_most_spin_Å": 3.06, "neighbours": "4 O at 1.60 to 1.63 Å", "spin_on_each_atom": {"HSE06": 0.002, "DD-PBE0": 0.0, "r²SCAN": 0.001, "PBEsol": 0.004}, "spin_in_its_sphere_in_HSE06": {"s": -0.001, "p": -0.001, "d": 0.001}, "isotropic_a_MHz": {"HSE06": 7.03, "DD-PBE0": 8.55, "r²SCAN": 7.37, "PBEsol": 4.87}, "axial_b_MHz": {"HSE06": -0.73, "DD-PBE0": -0.68, "r²SCAN": -0.71, "PBEsol": -0.78}, "principal_values_in_HSE06_MHz": [8.17, 7.36, 5.57], "axis_of_b_in_HSE06": "-0.27 0.92 -0.28"}], "agreement_between_methods": {"about": "Each is against HSE06. The overlap is 1 − Σ|s − s′|/Σ(|s| + |s′|) over all atoms, and is 1 where their spins are the same. The counts and the mean are over the shells above that have a principal value of 5 MHz or more in HSE06, and the mean is of the changes' sizes, in the principal value whose axis lies nearest to that of HSE06's largest.", "DD-PBE0": {"overlap_of_the_atoms'_spins": 0.98, "shells_with_the_same_sign_of_a": "7 of 7", "same_strongest_shell": true, "mean_change_in_the_largest_principal_value_percent": 6}, "r²SCAN": {"overlap_of_the_atoms'_spins": 0.99, "shells_with_the_same_sign_of_a": "7 of 7", "same_strongest_shell": true, "mean_change_in_the_largest_principal_value_percent": 5}, "PBEsol": {"overlap_of_the_atoms'_spins": 0.96, "shells_with_the_same_sign_of_a": "7 of 7", "same_strongest_shell": true, "mean_change_in_the_largest_principal_value_percent": 10}}, "host_crystal": {"space_group": "P3_221", "primitive_cell_Å": ["4.9192 0.0000 0.0000", "-2.4596 4.2602 0.0000", "0.0000 0.0000 5.4160"], "supercell_matrix": [[-2, 1, 0], [-2, -3, 0], [2, 1, 2]], "nearest_image_Å": 13}, "run_times": ["a rough start in PBEsol or PBEsol+U, an HSE06 relaxation, and the couplings in HSE06 and then in the three other methods, in VASP (145 atoms): 3,656 s on 16 vCPUs (Intel Xeon)."]}